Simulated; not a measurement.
{"formula": "La2GeI2", "space_group": "R-3m", "property": "electronic permittivity and Born charges", "method": {"name": "HSE06 perturbation theory, with the ions held, on the structure from r²SCAN+rVV10", "program": "dft", "known_error": "In our tests of HSE06 on 19 crystals without moments, the electronic permittivity was typically 2% from the measured one, and at worst 35% too low."}, "notes": ["The structure's stability wasn't tested in HSE06.", "The values leave out spin–orbit coupling."], "caution": "Some of these results are doubtful; see the notes after them.", "values": {"electronic_permittivity": null, "refractive_index": null, "principal_refractive_indices": null, "birefringence": null, "reflectance_below_the_gap": null, "electronic_polarisability_Å3_per_formula_unit": null, "electronic_permittivity_tensor": null, "born_charges_e": null}, "structure": {"cell": {"a": 4.47, "c": 32.493}, "sites": [["La", "6c", 0, 0, 0.3851], ["Ge", "3a", 0, 0, 0], ["I", "6c", 0, 0, 0.2183]], "relaxed_in": "r²SCAN+rVV10", "starting_structure": "a measured one from the Crystallography Open Database"}, "ground_state": {"method": "r²SCAN+rVV10", "program": "dft", "energy_above_hull_meV_per_atom": 0, "magnetic_order": "none"}, "notes_on_the_results": {"notes": ["The field's first k-mesh was too coarse, so HSE06's response is from a finer one.", "The numbers that follow are only as calculated, and are too unsure to count as results. The response to a field didn't converge with the k-points of our usual mesh, nor with those of a finer one.", "Electronic permittivity ε∞, with the ions held: 12.24 in the plane of a and b and 5.33 along c, with a mean of 9.93. Well below the gap and above the vibrations, the mean gives a refractive index of 3.152, and the birefringence is 1.190, with the lower index for a field along c.", "Born charges in e, as means over directions: La +4.05 (principal values +2.02, +5.06 and +5.06), Ge −4.96 (principal values −6.51, −6.51 and −1.85), I −1.57 (principal values −1.81, −1.81 and −1.09).", "Where the gap without exact exchange is narrow or closed, as it is here, HSE06's electronic permittivity can be far off.", "The remaining notes are on the crystal's structure and ground state.", "At its size, the gap in r²SCAN+rVV10 is typically 20 to 40% too narrow, by our tests, and can be under half the real one."]}, "run_times": {"this_property": ["HSE06 single point (5 atoms, 49 k-points): 9 s on 16 vCPUs (AMD EPYC).", "HSE06 DFPT permittivity and Born charges with their ground state (5 atoms, 49 k-points): 17 min on 16 vCPUs (AMD EPYC).", "HSE06 DFPT permittivity and Born charges with their ground state (5 atoms, 200 k-points): 36 min on 32 vCPUs (AMD EPYC).", "Together these used 24 vCPU-hours."]}}